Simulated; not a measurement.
{"formula": "AlAsO4", "space_group": "P3_121", "property": "electronic permittivity and Born charges", "method": {"name": "HSE06 perturbation theory, with the ions held, on the structure from r²SCAN", "program": "dft", "known_error": "In our tests of HSE06 on 19 crystals without moments, the electronic permittivity was typically 2% from the measured one, and at worst 35% too low."}, "notes": ["The indices and the reflectance, at normal incidence, hold well below the gap and above the vibrations, and the polarisability is by Clausius and Mossotti's relation. A single permittivity is a mean over directions, and the single index and the reflectance follow from the mean electronic permittivity. The principal indices are listed lowest first, and the birefringence is their spread.", "Tensors have x along a and y in the plane of a and b, and a Born tensor is that of the atom at its site's listed position, with a row for each direction of the field. An element's sites are numbered in the structure's order.", "The structure's stability wasn't tested in HSE06.", "The remaining notes are on the crystal's structure and ground state.", "The gap in r²SCAN is typically 20 to 30% too narrow, by our tests."], "values": {"electronic_permittivity": 2.49, "refractive_index": 1.58, "principal_refractive_indices": [1.572, 1.572, 1.585], "birefringence": 0.013, "reflectance_below_the_gap": 0.05, "electronic_polarisability_Å3_per_formula_unit": 6.53, "electronic_permittivity_tensor": [[2.47, 0, 0], [0, 2.47, 0], [0, 0, 2.51]], "born_charges_e": [{"site": "Al", "mean": 2.91, "tensor": [[2.57, 0, 0], [0, 3.18, -0.55], [0, 0.44, 3.0]]}, {"site": "As", "mean": 3.53, "tensor": [[3.22, 0, 0], [0, 3.73, -0.26], [0, 0.21, 3.64]]}, {"site": "O1", "mean": -1.62, "tensor": [[-1.23, -0.37, -0.18], [-0.39, -1.92, -0.61], [-0.22, -0.73, -1.72]]}, {"site": "O2", "mean": -1.6, "tensor": [[-1.3, -0.51, -0.36], [-0.4, -1.9, -0.63], [-0.18, -0.59, -1.6]]}]}, "measured": ["Measured: refractive index 1.596 (trigonal, at 589.6 nm)."], "structure": {"cell": {"a": 5.039, "c": 11.272}, "sites": [["Al", "3a", 0.458, 0, "1/3"], ["As", "3b", 0.456, 0, "5/6"], ["O", "6c", 0.1094, 0.7024, 0.2807], ["O", "6c", 0.1185, 0.7143, 0.7864]], "relaxed_in": "r²SCAN", "starting_structure": "a measured one from the Crystallography Open Database"}, "ground_state": {"method": "r²SCAN", "program": "dft", "energy_above_hull_meV_per_atom": 0, "magnetic_order": "none"}, "run_times": {"this_property": ["HSE06 single point (18 atoms, 9 k-points): 10 s on 16 vCPUs (AMD EPYC).", "HSE06 DFPT permittivity and Born charges with their ground state (18 atoms, 9 k-points): 1.7 min on 16 vCPUs (AMD EPYC).", "Together these used 30 vCPU-minutes."]}}